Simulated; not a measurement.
{"what": "Modifying a surface, as before an etch: added H, on bare Ru(0001)", "coverage": "6 H atoms in the cell, which is 7.9 per nm², or 1/2 for each (1×1) cell of the unreconstructed face", "series": "The coverage changes, through 1, 3, 4, 6, 9, 12 and 18 in the cell.", "method": "Plane-wave PAW DFT in our DFT code, with a smooth cutoff centred on 570 eV, a shifted 4×4 mesh, a dipole correction, and Gaussian smearing of 0.2 eV, extrapolated to zero. Slabs and gases were relaxed in r²SCAN+rVV10. RPBE and rev-vdW-DF2 are single points on the r²SCAN+rVV10 structures and lattice, and of those only rev-vdW-DF2 has dispersion. The cell keeps the untreated lattice, so a modified layer can be strained. Energies have no zero-point, thermal or spin–orbit terms, and none is a barrier. Each slab's energy had a search for lower electronic states, spin-polarised ones included. Each gas is the lowest of a few shapes, in each functional's own lowest spin, which needn't be the measured ground state.", "starting_surface": "Ru₆₀, over 75.6 Å². The slab was cut from the bulk crystal, with 5 atomic layers. The lowest 2 are held at the bulk's places.", "search": "Basin hopping with short anneals, on the learned potentials PET-MAD-XS and PET-MAD-S (1.6), which have no spin, tried 11,153 structures, with the added atoms on the surface, in its bonds and beneath it. The lowest structures with other added elements were also tried here, first on a learned potential. The structure shown was missed by this coverage's own search, and taken from another calculation of the same atoms. The surface's own atoms could move, but none was added or lost. A structure didn't count if a molecule had come off (but for a hydride that hydrogen bonds hold), if two like added atoms had bonded, if one lay among the held atoms, or if it stood over 6 Å above the starting top. DFT calculated 17 of them and relaxed 9, with PET-MAD-S choosing the optimiser's steps. DFT ranked them without spin, apart from the few that had a search for lower states. The lowest in this cell needn't be the real surface's form, nor one that it can reach.", "known_errors": "This kind's check against measurements passed for structures, and missed for energies and levels. In r²SCAN+rVV10, 25 bond lengths of adatoms on metals, Si and Ge were off by a mean 1.3% (0.03 Å), and the commonest site was right in all 30 layers, though for I on Ni(100) the lowest structure was a rebuilt one, and not the measured overlayer. It overbound H, O, Cl and I on metals by a mean 12% of the bond to the free atom (0.41 eV in 14 cases, against a mark of 8%), and by 28% in the four with a halogen. On those 14, rev-vdW-DF2 erred by 12% and RPBE by 5%. They take the lowest calculated coverage, which can be below the measured one. In r²SCAN+rVV10, eight changes of a work function, ionisation energy or electron affinity were off by a mean 38% (0.51 eV, against a mark of 25%), and 11 of 12 measured signs were right. The largest error was 87% (2.6 eV), for O on diamond, where the search found a rebuilt layer that the real surface needn't have. Against nine measured enthalpies of reactions among main-group gases, the bare electronic energies were off by a mean 2% (0.16 eV) in r²SCAN+rVV10, 8% in RPBE, 5% in rev-vdW-DF2 and 2% in HSE06. Against four of tungsten's fluorides, which also lack spin–orbit coupling, r²SCAN+rVV10 overbound by a mean 7% (0.9 eV). Removal energies haven't been checked against measurements, and aren't etch rates. They can jump by several eV between coverages, with how well the hole heals. Of about 1,600 whose remaining atoms another calculation also reached, a fifth were over 10% lower with the rest in its lowest known form. RPBE's removal energies can be far below the others'. In one test each on Si, TiN and HfO₂, relaxing the slabs in RPBE at its own volume raised them by 1, 5 and 19% (up to 0.65 eV), which closed under a fifth of that difference. A second search, twice as hard and from another seed, ended over 0.05 eV a cell above or below the first in 3 of 78 plain overlayers, and in 33 of 76 rebuilt layers. Those 33 differed by a median 3% of the mean reaction energy (0.04 eV), and four by over 10%. On the same structures and one k-point, VASP differed from our DFT code by a mean 0.7% in both 173 reaction energies (0.01 eV) and 100 removal energies (0.03 eV). We relaxed two coverages of N on this face again in r²SCAN+rVV10, on a slab with two more free layers. That raised their mean energies from N₂ by 7 and 18% (0.10 and 0.03 eV), and moved their changes of the work function by under 10%.", "lowest_structure_in_r²SCAN+rVV10": "The added atoms lie on the surface, and break none of its back bonds.", "reaction_energies_eV (negative is downhill)": [{"reaction": "1/2 H₂(g) → H(surface)", "mean_from_the_starting_surface": {"r²SCAN+rVV10": -0.7, "RPBE": -0.44, "rev-vdW-DF2": -0.59}, "methods_on_its_sign": "they agree", "mean_from_4_to_6_in_the_cell": {"r²SCAN+rVV10": -0.68, "RPBE": -0.42, "rev-vdW-DF2": -0.57}}, {"reaction": "H(g) → H(surface)", "mean_from_the_starting_surface": {"r²SCAN+rVV10": -3.03, "RPBE": -2.73, "rev-vdW-DF2": -3.02}, "methods_on_its_sign": "they agree"}], "taking_off_an_atom": {"about": "The energy to take one atom of the surface into the gas, alone or with ligands from within 5 Å. PET-MAD-S ranked up to 12 unlike atoms that have enough within that reach, mostly with only their own and the nearest others, and DFT relaxed what the easiest of those left behind. That had no further search, so each value is an upper bound on its reaction's energy in this cell. A lone atom was taken from a modified site. Bonds and moves are net changes, since a like atom can drop into the hole. Only these products were tried.", "from_this_surface": [{"leaves_as": "Ru(g)", "its_unpaired_electrons_in_r²SCAN+rVV10": 4, "energy_eV": {"r²SCAN+rVV10": 8.24, "RPBE": 7.31, "rev-vdW-DF2": 8.64}, "methods_on_the_sign": "they agree", "bonds_cut": {"Ru–Ru": 9, "Ru–H": 1}, "atoms_tried": 2, "largest_move_of_the_rest_Å": 0.21}], "from_the_starting_surface": [{"leaves_as": "Ru(g)", "its_unpaired_electrons_in_r²SCAN+rVV10": 4, "energy_eV": {"r²SCAN+rVV10": 8.33, "RPBE": 7.4, "rev-vdW-DF2": 8.71}, "methods_on_the_sign": "they agree", "bonds_cut": {"Ru–Ru": 9}, "atoms_tried": 1, "largest_move_of_the_rest_Å": 0.05}]}, "the_modified_layer": {"about": "All in r²SCAN+rVV10, as means over each group. For the surface's own atoms, two numbers are the values before and after the modification. Bonds are judged by distance. A back bond joins two of the starting surface's atoms, other than H and terminal groups, and counts as broken once it's 25% longer or another atom has gone into it. ICOHP (more negative for a stronger covalent bond, and not a bond energy) and the bond order ICOBI come from our DFT code's own, still provisional projection, and compare only between bonds of the same elements. Bader's charges are left out where their basins are in doubt. Löwdin's depend on the projection, and show only trends.", "added_atoms": [{"atoms": "6 H, bonded to 3 Ru, in an fcc hollow", "height_over_those_Å": 1.05, "Bader_charge_e": -0.28, "Löwdin_charge_e": -0.2, "H–Ru": {"length_Å": 1.888, "ICOHP_eV": -1.6, "ICOBI": 0.23}}], "lowest_and_highest_added_atom_over_the_starting_top_Å": [1.07, 1.07], "mean_distance_to_the_nearest_like_added_atom_Å": {"H": 2.7}, "the_surface's_atoms": [{"atoms": "6 Ru, bonded to 1 H of the added atoms", "rise_Å": 0.01, "Bader_charge_e": [-0.06, 0.06], "change_of_Löwdin_charge_e": 0.07, "back_bonds_an_atom": {"before": 9.0, "kept": 9.0}, "kept_back_bonds": {"to": "Ru", "length_Å": [2.656, 2.66], "ICOHP_eV": [-1.57, -1.51], "ICOBI": [0.358, 0.338]}}, {"atoms": "6 Ru, bonded to 2 H of the added atoms", "rise_Å": 0.03, "Bader_charge_e": [-0.06, 0.12], "change_of_Löwdin_charge_e": 0.1, "back_bonds_an_atom": {"before": 9.0, "kept": 9.0}, "kept_back_bonds": {"to": "Ru", "length_Å": [2.656, 2.668], "ICOHP_eV": [-1.57, -1.44], "ICOBI": [0.358, 0.317]}}], "broken_back_bonds_in_the_cell": 0}, "levels_eV": {"work_function_before_and_after": {"r²SCAN+rVV10": [5.08, 5.12], "RPBE": [4.8, 4.86], "rev-vdW-DF2": [5.23, 5.26]}, "its_change": {"r²SCAN+rVV10": 0.04, "RPBE": 0.07, "rev-vdW-DF2": 0.02}}, "other_structures": {"others_that_r²SCAN+rVV10_relaxed_to_within_0.01_to_0.2_eV_a_cell": 4, "some_with_other_sites_or_bonds (which needn't be the next lowest)": [{"r²SCAN+rVV10_energy_above_this_one_eV_a_cell": 0.31, "added_atoms": "4 H bonded to 3 Ru, in an hcp hollow; 2 H bonded to 3 Ru, in an fcc hollow. Broken bonds of the surface's own: 0."}, {"r²SCAN+rVV10_energy_above_this_one_eV_a_cell": 1.14, "added_atoms": "3 H bonded to 3 Ru, in an fcc hollow; 2 H bonded to 3 Ru, in an hcp hollow; 1 H bonded to 6 Ru, with at least one of those over 0.6 Å above it. Broken bonds of the surface's own: 0."}]}, "structure": {"about": "Relaxed in r²SCAN+rVV10, in Cartesian Å, and without its 36 deepest atoms.", "cell": [[9.343, 0.0, 0.0], [-4.671, 8.091, 0.0], [0.0, 0.0, 28.0]], "added": ["H -2.32 6.74 11.52", "H -2.32 4.05 11.52", "H 7.03 1.35 11.52", "H 2.35 6.74 11.52", "H 2.35 4.05 11.52", "H 2.35 1.35 11.52"], "others": ["Ru -1.54 5.39 10.48", "Ru 3.13 0.00 10.48", "Ru 3.13 2.70 10.48", "Ru 3.13 5.39 10.48", "Ru 7.80 0.00 10.48", "Ru -1.54 2.70 10.48", "Ru 0.75 1.35 10.46", "Ru 0.75 4.05 10.46", "Ru 0.75 6.74 10.46", "Ru 5.42 1.35 10.46", "Ru 5.42 4.05 10.46", "Ru 5.42 6.74 10.46", "Ru 1.55 0.00 8.40", "Ru 1.55 2.70 8.40", "Ru 1.55 5.39 8.40", "Ru 6.22 0.00 8.40", "Ru 6.22 2.70 8.40", "Ru 6.22 5.39 8.40", "Ru -0.78 4.05 8.37", "Ru -0.78 6.74 8.37", "Ru 3.89 1.35 8.37", "Ru 3.89 4.05 8.37", "Ru 3.89 6.74 8.37", "Ru 8.56 1.35 8.37"]}, "run_times": ["r²SCAN+rVV10 relaxation of the starting surface in our DFT code, with other functionals' single points (60 atoms): 1,466 s on 16 vCPUs (AMD EPYC).", "r²SCAN+rVV10 relaxations of a gas in our DFT code, with other functionals' single points, 3 runs (1 to 2 atoms): 29 to 407 s each on 8 vCPUs (AMD EPYC).", "relaxations with the treatment undone, on the learned potential PET-MAD-S (1.6): 22 s on 32 vCPUs (Intel Xeon).", "r²SCAN+rVV10 relaxations of the surfaces that products leave behind, in our DFT code, with other functionals' single points, 2 runs (59 to 65 atoms): 719 to 1,614 s each on 32 vCPUs (AMD EPYC, Intel Xeon).", "basin hopping on the learned potentials PET-MAD-XS and PET-MAD-S (1.6), 2 runs (66 atoms): 1,048 to 1,065 s each on 16 vCPUs (AMD EPYC).", "r²SCAN+rVV10 relaxations of a coverage's candidates in our DFT code, with other functionals' single points, 2 runs (66 atoms): 886 to 4,535 s each on 32 vCPUs (AMD EPYC, Intel Xeon).", "relaxations with a learned potential, and not DFT (66 atoms): 1 s on one shared H100."]}